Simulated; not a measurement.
{"formula": "Pb2PtO4", "space_group": "Pbam", "property": "spin–orbit splittings at the band edges", "method": {"name": "r²SCAN with spin–orbit coupling", "program": "dft", "known_error": "In our tests on 11 semiconductors with no atom heavier than tellurium, r²SCAN's split-off energies were typically 5% under the measured ones (in Carrier and Wei, arXiv:cond-mat/0403409), while its gaps are usually too narrow, and its spin splittings have had only one test against measurement (Sakano et al., arXiv:1205.3005)."}, "notes": ["The bands, and so the gap, were made self-consistent with spin–orbit coupling, with no atom moved.", "The crystal has an inversion, which with time reversal keeps every level twofold, so no band's spins are split.", "Coordinates of k are in the reciprocal axes of the conventional cell."], "caution": "The crystal's structure or ground state is in some doubt; see the notes after the results.", "structure": {"cell": {"a": 8.065, "b": 9.086, "c": 6.311}, "sites": [["Pb", "4g", 0.114, 0.3277, 0], ["Pb", "4h", 0.1419, 0.6542, 0.5], ["Pt", "4e", 0, 0, 0.2508], ["O", "4g", 0.1058, 0.8948, 0], ["O", "4h", 0.124, 0.91, 0.5], ["O", "8i", 0.1675, 0.1649, 0.2498]], "relaxed_in": "r²SCAN", "starting_structure": "a measured one from the Crystallography Open Database"}, "values": {"r²SCAN_gap_without_the_coupling_eV": 0.71, "r²SCAN_gap_with_the_coupling_eV": 0.7, "valence_top_at": "zone-boundary point k = (0.5, 0.5, 0)", "conduction_bottom_at": "Γ", "valence_spin_splitting_meV": 0, "valence_spin_splitting_coefficient_α_eV_Å": 0, "conduction_spin_splitting_meV": 0, "conduction_spin_splitting_coefficient_α_eV_Å": 0}, "ground_state": {"method": "r²SCAN", "program": "dft", "energy_above_hull_meV_per_atom": 5, "magnetic_order": "none"}, "notes_on_the_results": {"notes": ["Without the coupling, neither edge is a threefold level that lies clear of the other bands, so no split-off energy is given.", "The remaining notes are on the crystal's structure and ground state.", "The ground state's band edges weren't searched for again with spin–orbit coupling, so its gap with that may be too wide.", "In our tests on compounds of Rh, Ir, Pd, Pt or Au with oxygen or a halogen, so narrow a gap in r²SCAN was typically 45 to 65% narrower than HSE06's, which may itself be too wide."]}, "run_times": {"this_property": ["r²SCAN+SOC single point with band energies (28 atoms, 36 k-points, with a search for the band edges over many further k-points): 31 s on 16 vCPUs (AMD EPYC)."]}}